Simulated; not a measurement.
{"formula": "DyBi2O4I", "space_group": "P4/mmm", "property": "point defect", "of": {"defect": "I vacancy"}, "method": {"name": "r²SCAN supercell at one k-point, searched from several starting structures in PBEsol, corrected for its size, and set against HSE06's band edges", "program": "VASP 6.6.1, with our DFT code for the band edges and the permittivity, and pydefect 0.10.1 for the correction", "known_error": "Seven anion vacancies' levels were 0.6 eV from measured ones on average; formation energies were 0.5 eV off for Schottky and Frenkel pairs, nearly all in halides, and a like calculation of neutral oxygen vacancies was 0.8 eV off."}, "notes": ["Charges from +1 to −1 were calculated, in a supercell of 64 atoms whose images lie 11.1 Å apart. There, at one mean-value k-point, away from Γ, VASP relaxed five defect structures with PBEsol, and then, with r²SCAN, the best at each charge that the defect held. A relaxation stops, often at its first step in the second functional, once it is predicted to gain under 4 meV more in the first or 8 meV in the second, and that gain is counted. One that runs out of steps may have up to 50 meV left. The size correction (after Kumagai and Oba) uses a static permittivity of 18 to 29 by axis.", "The competing phases have Dy only as trivalent, so a real phase with another valence could raise the defect's least cost.", "The remaining notes are on the crystal's structure and ground state.", "Dy is calculated as trivalent, with its 4f electrons held in the core, so their moment and levels are left out. Its PAW file is pslibrary's, regenerated with an added f projector that was set by agreement with VASP.", "The gap in r²SCAN is typically 20 to 30% too narrow, by our tests.", "With spin–orbit coupling a gap in r²SCAN is usually too narrow, so it needn't be nearer the real one than the gap without.", "The ground state's values with spin–orbit coupling are our DFT code's without it, plus the changes that VASP finds in r²SCAN, since our DFT code can't add it with our PAW files that hold 4f electrons in the core."], "caution": "The crystal's structure or ground state is in some doubt; see the notes after the results.", "structure": {"cell": {"a": 3.907, "c": 9.677}, "sites": [["Dy", "1a", 0, 0, 0], ["Bi", "2h", 0.5, 0.5, 0.2543], ["O", "4i", 0, 0.5, 0.1414], ["I", "1b", 0, 0, 0.5]], "relaxed_in": "r²SCAN", "starting_structure": "a measured one from the Crystallography Open Database"}, "values": {"host_band_gap_eV": 2.17, "stable_charges": [1, 0], "transition_levels": [{"charges": "+1/0", "above_valence_band_eV": 2.17, "below_conduction_band_eV": 0.0, "kind": "shallow donor"}], "formation_energy_with_fermi_level_at_valence_band_top_eV": {"+1": -1.82, "0": 0.35}, "formation_energy_with_fermi_level_in_mid_gap_eV": -0.73, "growth_for_these_energies": {"favours_the_defect": "most", "chemical_potentials_from_elements_at_0_K_eV": {"I": -1.74}, "in_equilibrium_with": ["elemental Bi", "solid Dy₂O₃ from the Materials Project", "solid Bi₂O₃ from the Materials Project"]}, "opposite_growth": {"chemical_potentials_from_elements_at_0_K_eV": {"I": -1.06}, "in_equilibrium_with": ["I₂ gas at 1000 K and 1 bar"], "adds_to_formation_energy_eV": 0.67}}, "ground_state": {"method": "r²SCAN", "program": "our DFT code", "energy_above_hull_meV_per_atom": 0, "magnetic_order_without_4f_moments": "none"}, "notes_on_the_results": {"notes": ["Aligned by the mean electrostatic potential, HSE06's valence-band top lies 0.35 eV below r²SCAN's, and its conduction-band bottom 0.10 eV above r²SCAN's, whose gap is 1.72 eV with the supercell's settings. These values leave out spin–orbit coupling, which narrows the ground state's gap by 0.36 eV. The 4f electrons of Dy are held in the core, so any band edge, level or trapping that they would bring is left out. Unless it is said below, a deep level stays put while those edges move, so its depth changes by that edge's shift.", "The level (+1/0) is shallow: no deeper state of its electron was found by a search that began in PBEsol, and a hydrogen-like model with a calculated band mass of 0.24 free-electron masses binds it by under 0.01 eV.", "At a charge of +1, its 8 nearest Bi (at first 3.65 Å away) move about 0.05 Å outwards, its 4 nearest I (at first 3.91 Å away) move about 0.2 Å inwards, and its 8 nearest O (at first 3.98 Å away) move by under 0.05 Å on average.", "I₂ and O₂ are taken as no richer than at 1000 K and 1 bar, and all else is at 0 K. With the Fermi level less than 1.82 eV above the valence-band top its energy is below zero, so it would form until it had pushed the Fermi level back.", "The remaining notes are on the crystal's structure and ground state.", "The ground state's band edges weren't searched for again with spin–orbit coupling, so its gap with that may be too wide."]}, "run_times": {"this_property": ["Our DFT code, r²SCAN single point, 2 runs (8 atoms): 6 s (64 k-points) and 8 s (256 k-points) on 4 vCPUs (AMD EPYC).", "Our DFT code, HSE06 single point with band energies (8 atoms, 64 k-points, bands at 1 k-point): 21 s on 16 vCPUs (AMD EPYC).", "Our DFT code, r²SCAN single point with band energies (8 atoms, 128 k-points, bands at 4 k-points): 7 s on 4 vCPUs (AMD EPYC).", "Our DFT code, r²SCAN DFPT Γ-point phonons, permittivity and Born charges with their ground state (8 atoms, 100 k-points, 400-point k-mesh for the field's response in a reduced basis, 864-point k-mesh for the sum of the electric susceptibility): 1.9 min on 16 vCPUs (AMD EPYC).", "pydefect, finite-size charge corrections, 4 runs: 2 s each on 4 vCPUs (AMD EPYC), summing to 8 s.", "Its runs, timed or not, include those on the perfect crystal, and any on an element, but not those behind its hull of competing phases."]}}